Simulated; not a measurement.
{"formula": "K2AuTeO6", "space_group": "C2/m", "property": "magnetic ground state among collinear orders", "method": {"name": "r²SCAN", "program": "dft", "known_error": "On oxides and halides that come out as metals without a U in our tests, it told rightly whether a magnet has a net moment or is an antiferromagnet in 25 of 44, and gave moments to 32 of 38 that have no magnetic order. Its competing phases and elements may have used any of our builds. Put on one zero, their energies agreed within 0.13 meV per atom in nine of ten, but about one magnetic run in fifty ended in another state."}, "notes": ["The moments are spins alone, and a site's is that within a sphere whose radius is about 0.4 of its atom's shortest bond.", "A label such as O1 counts that element's sites, in the structure's order.", "The values with spin–orbit coupling rest on a further run, with no atom moved and the spins started along c. All the others leave it out.", "Without a U, r²SCAN can turn an insulating oxide or halide with moments into a metal.", "r²SCAN can give a metal moments that are too large, or that the real one lacks, and can choose the wrong order."], "caution": "Some of these results are doubtful; see the notes after them.", "values": {"magnetic_order": "ferromagnetic", "kind_of_order_is_decided_in_this_method": false, "net_moment_μB_per_formula_unit": 1.0, "magnetisation_T": 0.077, "site_moments_μB": {"Au": 0.13, "O1": 0.08, "O2": 0.16}, "spin_polarisation_at_fermi_level_percent": -98, "whole_band_gap_of_the_insulating_spin_eV": 2.44, "with_spin_orbit": {"sizes_of_spin_moments_μB": {"O": 0.13}, "net_spin_moment_μB_per_formula_unit": 0.97}, "without_it_on_the_same_k_points": {"sizes_of_spin_moments_μB": {"O": 0.13}, "net_spin_moment_μB_per_formula_unit": 1.0}, "list_of_orders": [{"order": "parallel spins", "energy_meV_per_magnetic_atom": 0}, {"order": "spins opposed in all of the O2–O2 pairs at 4.34 Å", "energy_meV_per_magnetic_atom": 1.0}, {"order": "no moments", "energy_meV_per_magnetic_atom": 57}]}, "structure": {"cell": {"a": 12.033, "b": 5.366, "c": 4.869, "beta": 105.06}, "sites": [["K", "4i", 0.2341, 0, 0.715], ["Au", "2a", 0, 0, 0], ["Te", "2d", 0, 0.5, 0.5], ["O", "4i", 0.3551, 0, 0.2478], ["O", "8j", 0.0672, 0.2489, 0.2911]], "relaxed_in": "r²SCAN", "starting_structure": "a calculated one from the Open Quantum Materials Database"}, "ground_state": {"method": "r²SCAN", "program": "dft", "energy_above_hull_meV_per_atom": 81}, "notes_on_the_results": {"notes": ["By their coarse meshes of k-points, the list's energies can be several meV off.", "The polarisation is averaged over about 0.1 eV, and is negative since it favours the minority spin.", "The magnetic order is undecided, since the lowest states are too close to rank with confidence. One of them has opposed spins and no net moment, and the values are for another.", "This is the lowest state found from 17 collinear starts. The list's distances and energies, per Au, are from rougher runs with fewer k-points, on the structure relaxed from parallel spins. With the full k-points, and relaxed only where that promised a gain, the best other state lies 0.9 meV per Au higher.", "It is a half-metal, with its gap in the majority spin."]}}